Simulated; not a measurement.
{"formula": "Na4ZnNp3N8", "space_group": "R-3m", "property": "effective masses", "method": {"name": "r²SCAN without spin–orbit coupling or phonons, as the bare bands' conductivity masses, averaged over each edge's carriers at 300 K", "program": "The DFT code and BoltzTraP2 26.3.1"}, "notes": ["A carrier's mass is the harmonic mean over directions.", "The distance to the next band is the least at one k-point, among the states within 0.1 eV of the edge.", "The masses are averaged over magnetic domains.", "A density-of-states mass is that of one band with both spins which would hold as many carriers.", "The moments are held in their order, which a real crystal may have lost at 300 K. Another order, even of nearly the same energy, can halve or double a heavy mass.", "The calculated cell is nearly 4 copies of a smaller one. That folds the bands, so the next band can be the same one, brought from another wavevector.", "In reality an actinide's 5f bands are much changed by spin–orbit coupling and by correlation, which are left out, so the figures for any edge that is made of them are only a rough guide.", "The remaining notes are on the crystal's structure and ground state.", "One of its competing phases is an azide, and r²SCAN makes azides too stable beside N₂. So an azide can seem stable though the real one would release energy by giving off N₂.", "A partly filled 5f shell has several states in r²SCAN, and a calculation can end in one that is up to 0.1 eV per atom above the lowest, with another gap and another ranking of the magnetic orders.", "The ground state's moments on neptunium are the spins alone, without the orbital moments that spin–orbit coupling brings. The real moments on neptunium, and their order, may be quite different, or they may vanish.", "r²SCAN puts the filled 5f levels of neptunium too high and the empty ones too low, so the real gap may be much wider than r²SCAN's.", "With spin–orbit coupling a gap in r²SCAN is usually too narrow, so it needn't be nearer the real one than the gap without.", "r²SCAN can choose the wrong magnetic order, or give one to a crystal that really has none."], "caution": "Some of these results are doubtful; see the notes after them.", "structure": {"cell": {"a": 6.759, "c": 16.721}, "sites": [["Na", "3a", 0, 0, 0], ["Na", "9e", 0.5, 0, 0], ["Zn", "3b", 0, 0, 0.5], ["Np", "9d", 0.5, 0, 0.5], ["N", "6c", 0, 0, 0.2299], ["N", "18h", 0.1535, 0.8465, 0.1042]], "relaxed_in": "r²SCAN", "starting_structure": "a calculated one from the Alexandria database"}, "values": {"electron_mass_mₑ": 3.6, "electron_masses_by_direction_mₑ": {"in the ab plane": 2.5, "along c": 37}, "electron_density_of_states_mass_mₑ": 3.9, "effective_density_of_conduction_states_at_300_K_per_cm3": 1.9e+20, "distance_to_the_next_conduction_band_of_its_spin_eV": 0.04, "distance_to_the_conduction_bottom_of_the_other_spin_eV": 0.16, "hole_mass_mₑ": 7.0, "hole_masses_by_direction_mₑ": {"in the ab plane": 5.8, "along c": 11}, "hole_density_of_states_mass_mₑ": 4.1, "effective_density_of_valence_states_at_300_K_per_cm3": 2.1e+20, "distance_to_the_next_valence_band_of_its_spin_eV": 0.09, "distance_to_the_valence_top_of_the_other_spin_eV": 0.07}, "ground_state": {"method": "r²SCAN", "program": "dft", "energy_above_hull_meV_per_atom": 76, "magnetic_order": "ferrimagnetic", "kind_of_order_is_decided_in_this_method": false}, "notes_on_the_results": {"notes": ["The gap of these bands, 0.95 eV, is well under HSE06's, 1.93, so their edges may be other states than the real ones, or have other shapes.", "The remaining notes are on the crystal's structure and ground state.", "The magnetic order is undecided, since the lowest states are too close to rank with confidence."], "on_the_method": {"known_error": "We have no test on magnets or on bands as narrow as its electrons' and holes', whose masses depend strongly on the functional, and whose real carriers often hop as small polarons."}}, "run_times": {"this_property": ["r²SCAN single point with band energies, 5 runs (16 atoms, 6×6×6 k-mesh, spin-polarised): from 35 s (bands at 68 k-points) to 2.2 min (bands at 192 k-points) on 16 vCPUs, summing to 7.8 min.", "BoltzTraP2, band interpolation and Boltzmann transport (16 atoms, 14 bands, 516 irreducible k-points): 11 s on 4 vCPUs (Intel Xeon).", "Together these used 2.1 vCPU-hours."]}}